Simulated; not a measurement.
{"formula": "Al2CS", "space_group": "P-4m2", "property": "point defect", "of": {"defect": "C vacancy"}, "method": {"name": "HSE06 supercell at one k-point, with the atoms held where r²SCAN left them after a search in PBEsol, and corrected for its size", "program": "VASP 6.6.1, with our DFT code for the band gap and the permittivities, and pydefect 0.10.1 for the correction", "known_error": "Seven anion vacancies' levels were 0.5 eV from measured ones on average."}, "notes": ["Charges from +4 to +2 were calculated, in a supercell of 64 atoms whose images lie 10.3 Å apart. There, at one mean-value k-point, away from Γ, VASP relaxed seven defect structures with PBEsol, and then, with r²SCAN, the best at each charge that the defect held. A relaxation stops, often at its first step in the second functional, once it is predicted to gain under 4 meV more in the first or 8 meV in the second, and that gain is counted. One that runs out of steps may have up to 50 meV left. The size correction (after Kumagai and Oba) uses a static permittivity of 9.4 to 11.0 by axis."], "caution": "The crystal's structure or ground state is in some doubt; see the notes after the results.", "structure": {"cell": {"a": 3.443, "c": 5.131}, "sites": [["Al", "2g", 0, 0.5, 0.1885], ["C", "1a", 0, 0, 0], ["S", "1c", 0.5, 0.5, 0.5]], "relaxed_in": "r²SCAN", "starting_structure": "a calculated one from the Open Quantum Materials Database"}, "values": {"host_band_gap_eV": 1.19, "stable_charges": null, "transition_levels": [{"charges": "+4/+2", "above_valence_band_eV": 0.16, "below_conduction_band_eV": 1.03}, {"charges": "+2/+1", "above_valence_band_eV": null, "below_conduction_band_eV": null}, {"charges": "+1/0", "above_valence_band_eV": null, "below_conduction_band_eV": null}]}, "ground_state": {"method": "r²SCAN", "program": "our DFT code", "energy_above_hull_meV_per_atom": 48, "magnetic_order": "none"}, "notes_on_the_results": {"notes": ["VASP then ran HSE06 on three of the defect's structures and on the perfect cell, with the atoms held. Those are the states that were stable in r²SCAN or might become so, and the hybrid hasn't tested any other charge. The valence-band top is the perfect cell's highest level, moved by r²SCAN's step from its k-point to the true top, and the gap of 1.2 eV is HSE06's by our DFT code.", "The study in r²SCAN has these doubts. With the Fermi level at the valence-band top, S on C's site and a distant vacancy of S together cost 2.1 eV less, so there this vacancy may turn into such a pair. No charge more negative than +2 was calculated. The defect may rearrange again to take more carriers, so which of those are stable isn't known. The hybrid ran only on its structures, so a level beside a charge of +1 and 0 isn't settled here either.", "As the Fermi level rises through the gap, the defect's charge seems to go from +4 to +2, then +1, then 0. (+4/+2) lies 0.16 eV above the valence-band top and 1.03 eV below the conduction-band bottom. It takes more than one electron at once (negative U), and there the charge +3 lies 0.18 eV higher. (+2/+1) is shallow: no supercell had that charge, and a hydrogen-like model with a calculated band mass of 0.28 free-electron masses binds it by roughly 0.15 eV. (+1/0) is shallow: no supercell had that charge, and a hydrogen-like model with a calculated band mass of 0.28 free-electron masses binds it by roughly 0.039 eV. No negative state was found to be stable in the gap.", "Counting from the valence-band top, the study from r²SCAN's energies, in the same gap, has (+4/+2) at 0.16 eV; (+2/+1) shallow, about 0.15 eV from the conduction-band bottom by a hydrogen-like model; (+1/0) shallow, about 0.039 eV from the conduction-band bottom by a hydrogen-like model. Not all of that study's levels are settled.", "At a charge of +4, its 4 nearest Al (at first 1.97 Å away) move about 0.8 Å outwards. At a charge of +2, its 4 nearest Al (at first 1.97 Å away) move about 0.25 Å outwards.", "No run was made at a charge of +1 and 0, so a deeper state there isn't ruled out. No run was made at a negative charge, since the search stops where PBEsol shows no level of the defect's own for more electrons, so such a state isn't ruled out. That near the valence-band top, and at so high a charge, (+4/+2) may not lie in the gap at all, given the error of the correction for the cell's size. No search was made for a distortion that traps its electron on the host's atoms, and one so light is taken to stay free.", "The remaining notes are on the crystal's structure and ground state.", "The crystal lies 48 meV per atom above another structure of this formula, one from OQMD in space group I-42d.", "At its size, the gap in r²SCAN is typically 20 to 40% too narrow, by our tests, and can be under half the real one."]}, "run_times": {"this_property": ["Our DFT code, r²SCAN single point (4 atoms, 150 k-points): 5 s on 4 vCPUs (Intel Xeon).", "Our DFT code, HSE06 single point with band energies (4 atoms, 256 k-points, bands at 1 k-point): 13 s on 16 vCPUs (Intel Xeon).", "Our DFT code, r²SCAN single point with band energies (4 atoms, 432 k-points, bands at 4 k-points): 8 s on 4 vCPUs (Intel Xeon).", "Our DFT code, r²SCAN DFPT Γ-point phonons, permittivity and Born charges with their ground state (4 atoms, 256 k-points, further k-points of its own for the field's response): 20 s on 4 vCPUs (AMD EPYC).", "pydefect, finite-size charge corrections, 13 runs: 2 to 3 s each on 4 vCPUs, summing to 28 s.", "Its runs, timed or not, include those on the perfect crystal, and the semilocal search for the defect's structures."]}}